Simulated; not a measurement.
{"material": "Im-3m Ta(111) on Fm-3m Rh(111)", "family": "joints between two conductors", "design": {"substrate": "Rh", "film": "Ta", "fit": 1}, "method": "One abrupt interface between two stoichiometric slabs in vacuum, at 0 K, with the film strained to the substrate. Indices are on the axes of each space group's standard setting. Each crystal was relaxed beforehand in r²SCAN+rVV10 in VASP. The learned potential PET-MAD ranked its faces and endings, and with D3 chose the arrangement, and but for magnetic metals and some other magnets set the film's thinning and inner displacements and each slab's far face, which DFT holds as they are. r²SCAN+rVV10 in our DFT code (PAW, 480 eV, dipole correction) relaxed up to 6 Å on each side of the interface, and the same atoms of each slab alone, for up to three pairs of endings. The values are those of the pair with the highest work of separation less the cost of its two cuts, which is the potential's less what the bare slabs gain in DFT.", "check_against_measurements": {"summary": "The works were compared with published values for 30 pairs. The 6 pairs of solid elements, whose values rest on estimated surface energies, were 0.27 J/m² off (root mean square), but the 24 of a metal on a carbide, nitride or boride, mostly measured as liquid drops and then raised by 28% (the median by which the solid metals' calculated surface energies exceed their liquids' measured surface tensions), were 1.3 J/m² too high on average, and their differences hardly beat predicting none (1.15 against 1.26 J/m²). The work functions of 41 faces, nearly all of elements, were 0.31 eV off, and 0.11 eV too low on average. Works between other compounds, and the distance, are unchecked. About a fifth of the library was added after this comparison: most of its magnets, ordered alloys and semimetals, every crystal of over 24 atoms, and those with Pr, Nd or a noble gas.", "properties": {"work of separation": {"bar": "missed, with an error in a change of 1.18 J/m², against a bar of 0.45 and 1.44 for predicting no change", "least_change_taken_as_resolved": "1.45 J/m²"}, "contact potential": {"bar": "missed, with an error in a change of 0.41 eV, against a bar of 0.30 and 0.82 for predicting no change", "least_change_taken_as_resolved": "0.45 eV"}}}, "warnings": ["Nothing tests how far the two crystals would react in time, or whether this interface could be grown. Other faces, endings or oxygen contents can give very different values."], "substrate": {"formula": "Rh", "space_group": "Fm-3m", "lattice_lengths_A": [3.795, 3.795, 3.795], "face": "(111)", "cells_in_the_ending": 1, "outer_planes_before_relaxing": "Rh, Rh at 2.2 Å", "bare_work_function_eV": 5.22}, "film": {"formula": "Ta", "space_group": "Im-3m", "lattice_lengths_A": [3.294, 3.294, 3.294], "face": "(111)", "cells_in_the_ending": 1, "outer_planes_before_relaxing": "Ta, Ta at 1.0 Å, Ta at 1.9 Å, Ta at 2.9 Å", "note": "The lattice lengths are the unstrained crystal's, and the bare levels the strained film's.", "bare_work_function_eV": 3.93}, "fit": "1 cell of Ta(111) on 3 of Rh(111), with [1-10] along [1-21], in 18.7 Å² and 31 atoms; the film is strained by −0.2% and −0.2% in the plane and +0.3% along its normal", "values": {"work_of_separation_J_per_m2": 5.4, "shortest_distance_across_A": 2.45, "contact_potential_eV": -1.29}, "standard_errors": {}, "definitions": {"work_of_separation_J_per_m2": "The energy to part the interface into two relaxed slabs, with the film still strained.", "shortest_distance_across_A": "The shortest distance between an atom of the substrate and one of the film.", "contact_potential_eV": "The film's work function less the substrate's, on the bare faces that join."}, "search": ["the learned potential PET-MAD, with D3's dispersion, relaxed 32 placings, and has a work of separation of 5.54 J/m² for this one"], "other_endings": [], "bonding": "shortest distance across 2.45 Å (Ta–Rh, the film's atom first); contacts within 1.17 times their covalent radii and 0.7 Å of both atoms' shortest: Ta–Rh 32.1 per nm² at 2.45–2.95 Å", "structure": {"cell_A": [[0.0, 4.647, 0.0], [-4.025, -2.324, 0.0], [0.0, 0.0, 38.4]], "symbols": "Rh Rh Rh Rh Rh Rh Rh Rh Rh Rh Rh Rh Rh Rh Rh Rh Rh Rh Ta Ta Ta Ta Ta Ta Ta Ta Ta Ta Ta Ta Ta", "substrate_atoms": 18, "positions_from_the_learned_potential_A": [[-1.34, 0.77, 7.35], [-2.68, 1.55, 9.49], [-2.68, 0.0, 11.65], [-1.34, 0.78, 13.84], [-2.67, 1.53, 16.06], [-2.71, 0.04, 18.62], [-2.68, 3.1, 7.35], [-4.02, -0.78, 9.49], [-4.02, -2.32, 11.65], [-2.68, 3.09, 13.83], [-3.99, -0.79, 15.98], [-0.1, 0.09, 18.18], [-4.02, 0.77, 7.35], [-1.34, 3.87, 9.49], [-1.34, 2.33, 11.65], [-4.01, 0.78, 13.85], [-1.36, -0.77, 15.99], [-1.23, 2.41, 18.13], [-2.49, 2.25, 31.05], [-3.83, -0.08, 30.31], [-1.15, -0.08, 29.56], [-2.49, 2.25, 28.45], [-3.84, -0.07, 27.55], [-1.15, -0.07, 26.58], [-2.5, 2.25, 25.63], [-3.84, -0.08, 24.66], [-1.16, -0.07, 23.71], [-2.5, 2.25, 22.83], [-3.86, -0.07, 21.72], [-1.2, -0.06, 20.83], [-2.6, 2.27, 20.12]], "relaxed_positions_A": [[-1.34, 0.77, 7.35], [-2.68, 1.55, 9.49], [-2.68, 0.0, 11.65], [-1.35, 0.79, 13.84], [-2.69, 1.57, 16.06], [-2.7, -0.1, 18.26], [-2.68, 3.1, 7.35], [-4.02, -0.78, 9.49], [-4.02, -2.32, 11.65], [-2.68, 3.1, 13.84], [-4.03, -0.75, 15.99], [-0.14, 0.1, 18.23], [-4.02, 0.77, 7.35], [-1.34, 3.87, 9.49], [-1.34, 2.33, 11.65], [-4.02, 0.79, 13.84], [-1.35, -0.75, 16.01], [-1.23, 2.41, 18.27], [-2.72, 1.68, 30.97], [-4.06, -0.65, 30.23], [-1.38, -0.65, 29.48], [-2.72, 1.68, 28.37], [-4.07, -0.65, 27.46], [-1.39, -0.65, 26.5], [-2.73, 1.68, 25.55], [-4.09, -0.67, 24.59], [-1.41, -0.68, 23.68], [-2.76, 1.64, 22.78], [-4.1, -0.7, 21.67], [-1.41, -0.69, 20.77], [-2.75, 1.63, 20.05]], "largest_force_eV_per_A": 0.062}, "run_times": ["structure search with the learned potential PET-MAD and D3 (31 atoms): 90 s on 16 vCPUs (AMD EPYC).", "r²SCAN+rVV10 relaxation of a slab in our DFT code, 4 runs (13 to 31 atoms): 20 to 231 s each on 16 vCPUs (AMD EPYC, Intel Xeon).", "r²SCAN+rVV10 single point of a slab in our DFT code, 3 runs (13 to 31 atoms): 12 to 67 s each on 16 vCPUs (AMD EPYC, Intel Xeon)."]}